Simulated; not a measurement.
{"formula": "NaSrP", "space_group": "P-62m", "property": "refractive index and optical absorption", "method": {"name": "r²SCAN+rVV10 by independent particles, moved to HSE06's gap, without excitons, local fields, phonons or spin–orbit coupling", "program": "dft", "known_error": "In our tests on 54 crystals with direct gaps over 1.2 eV, it missed the refractive index measured below the gap by 3% on average, while Abbe numbers were about a quarter too high, and absorption near the edge was often only half the measured."}, "notes": ["The onsets share the error of HSE06's gap. In our tests on 150 semiconductors to which it gave 1 to 4 eV, HSE06 missed the measured gap by 0.3 eV on average, and was up to about 1 eV too narrow in ionic ones.", "The remaining notes are on the crystal's structure and ground state.", "The gap in r²SCAN+rVV10 is typically 20 to 30% too narrow, by our tests."], "caution": "Some of these results are doubtful; see the notes after them.", "structure": {"cell": {"a": 7.631, "c": 4.47}, "sites": [["Na", "3f", 0.2417, 0, 0], ["Sr", "3g", 0.5848, 0, 0.5], ["P", "1b", 0, 0, 0.5], ["P", "2c", "1/3", "2/3", 0]], "relaxed_in": "r²SCAN+rVV10", "starting_structure": "a calculated one from the Materials Project"}, "values": {"refractive_index_at_long_wavelengths": 2.61, "electronic_permittivity": 6.79, "refractive_index_at_589_nm": 3.07, "refractive_index_at_589_nm_by_polarisation": {"across c": 3.0, "along c": 3.2}, "birefringence_at_long_wavelengths": 0.023, "birefringence_at_589_nm": 0.198, "abbe_number": null, "onset_of_direct_absorption_at_1_per_μm_eV": 2.08, "onset_above_band_gap_eV": 0.04, "onset_of_direct_absorption_at_10_per_μm_eV": 2.75, "direct_absorption_at_589_nm_per_μm": 1.3, "efficiency_of_an_ideal_solar_cell_0.5_μm_thick_by_direct_absorption_percent": 20.1}, "ground_state": {"method": "r²SCAN+rVV10", "program": "dft", "energy_above_hull_meV_per_atom": 0, "magnetic_order": "none"}, "notes_on_the_results": {"notes": ["Every transition is moved up by 0.28 eV, which makes the least direct gap 2.04 eV, as in HSE06. That is also its band gap.", "The transition across r²SCAN+rVV10's least direct gap, at Γ, is allowed: its Kane energy 2|p|²/m is 2.81 eV, as a mean over polarisations (0.00 across c and 8.4 along c).", "Some polarisation reaches 1 per μm at 2.04 eV, and at 2.49 eV all of them do, a spread of 0.45 eV. By axis, it is first reached at 2.49 eV across c and 2.04 eV along c.", "Up to 9 eV, the mean ε₂, smoothed, has a peak of 15 at 3.8 eV.", "Light of 589 nm lies above the direct gap, so the index there is the real part of a complex one, which we haven't tested and which can change fast with the wavelength. The mean index rises by 0.4142 from 656 to 486 nm, for an Abbe number of 5.0, which doesn't count, since the crystal absorbs at or near those wavelengths.", "Sunlight (AM1.5G) offers 13.7 mA/cm² above the band gap of 2.04 eV, of which a film 500 nm thick on a mirror, with no reflection at its front, absorbs 12.6. With only the radiative loss of a perfect absorber with that gap, a film's efficiency would be 20.1%."]}, "run_times": {"this_property": ["HSE06 single point with band energies (9 atoms, 45 k-points, bands at 2 k-points): 14 s on 16 vCPUs (AMD EPYC).", "r²SCAN+rVV10 single point with independent-particle optics, 2 runs (9 atoms, 112 k-points): 17 s (1 k-point for the optics, 32 empty bands) and 3.3 min (57 empty bands) on 4 vCPUs (AMD EPYC).", "Together these used 18 vCPU-minutes."]}}